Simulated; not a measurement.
{"molecule": "YCl2(NCO)", "what": "How dichloro(isocyanato)yttrium ionises, takes up an electron and breaks into ions, in the gas", "formula": "CCl2NOY", "ligands": {"NCO": "isocyanato"}, "about": "Each species is calculated as one molecule in vacuum, in its lowest form found. Molecules are chosen to fill series, and some have never been made.", "series": ["The ions of MCl2(NCO), in the gas", "The ions of YCl2X, in the gas", "The ions of YCl₃₋ₙ(NCO)ₙ, in the gas", "Ions by the loss of Cl from MCl2(NCO), in the gas", "Ions by the loss of Cl from YCl2X, in the gas", "Ions by the loss of NCO from MCl2(NCO), in the gas", "Ions by the loss of X from YCl2X, in the gas"], "method": {"program": "PySCF 2.15.1, with density fitting. Our own code converges most of its orbitals, by direct minimisation, moves the atoms, and does some of its sums in a faster order.", "structures": "Relaxed in ωB97X-D3(BJ) and def2-TZVP (def2-SVP on C and H past 12 atoms), with core potentials beyond Kr, and with diffuse s and p functions for an anion. Differences of its forces gave the harmonic vibrations. Hirshfeld's charges and spins rest on spherical, spin-restricted Hartree–Fock atoms in their ground configurations, with fractional fillings.", "search": "A neutral's shapes, conformers and spins were searched with the learned potential OrbMol-v2, and then with DFT. Each ion was relaxed in its likely spins, first in def2-SVP, from the neutral's structure, from forms that the potential proposed and, with up to 8 atoms, from stretched and bent ones. It's the lowest form that any start reached, even if its bonds changed. Other isomers weren't searched for, and may lie lower.", "energies": "Differences of single points on those structures, with all electrons and scalar relativity (X2C), in x2c-TZVPPall with diffuse s, p and d functions (on H, x2c-TZVPall with a diffuse s). Each electronic state is the lowest found in ωB97X-D3(BJ), and the other methods start from it. Open shells are unrestricted, and so is a singlet where that was found to lower it. The main method is ωB97M-V, whose VV10 term is added after convergence, and B2GP-PLYP is a double hybrid. Each species has the spin that is lowest in ωB97M-V, unless all three other functionals put another lower. PBE0, and r²SCAN more so, tend to spread a hole or an extra electron too widely, which makes such ions too stable. An anion counts only if it holds its electron, in ωB97M-V and at its own structure, since the energy of one that doesn't depends on the basis.", "CCSD(T)": "On BHandHLYP's determinant of the same state, in x2c-QZVPPall with diffuse s to f functions (on H, x2c-TZVPPall with diffuse s and p). The empty orbitals are cut to the natural ones with fillings over about 10⁻⁴, and MP2 adds the rest. The valence is correlated, with the outer core of groups 1 to 12 and the filled d shell of groups 13 and 14. It isn't extrapolated to a complete basis.", "shared_terms": "Every method's value includes the same spin–orbit shift, from two-component X2C with Boettger's screening, in a split-valence basis, with 30% exact and 70% non-collinear Slater exchange, whose spin part is scaled where a transition metal's spin would otherwise change. In tests that scaling itself lowered a state by up to 0.14 eV (2% of an ionisation energy), and which states had it isn't recorded. The shift can also miss much of a degenerate level's lowering, which matters most in small radicals of heavy metals. Adiabatic values and thresholds are for 0 K, with the same unscaled zero-point energies. Vertical ones have none. An affinity is positive where the anion lies below the neutral.", "neutrals_whose_search_was_refined_in_PBE0-D3(BJ)_in_dft": ["YCl2(NCO)", "YCl2", "NCO"]}, "checks_against_measurements": ["On 24 measured vertical ionisation energies of transition metals' compounds (d⁰ and d¹⁰ halides and oxides, metallocenes and two carbonyls), ωB97M-V is off by a mean of 0.22 eV (2.3%), which passes the limit of 5% that was set beforehand, as do its trends. It had no case like this one, so this counts as unchecked.", "On 23 measured adiabatic ionisation energies of transition metals' compounds (small oxides, carbonyls, Cp compounds and three monofluorides), ωB97M-V is off by a mean of 0.22 eV (2.9%), which passes the limit of 5% that was set beforehand, as do its trends. It had no case like this one, so this counts as unchecked.", "On 36 measured adiabatic electron affinities of transition metals' compounds (mostly oxides and carbonyls, with only two halides), ωB97M-V is off by a mean of 0.20 eV (9.8%), which passes the limit of 12% that was set beforehand, as do its trends. It had no case like this one, so this counts as unchecked.", "On 14 measured vertical detachment energies (two thirds of them of metal halides' closed-shell anions), ωB97M-V is off by a mean of 0.13 eV (2.7%), but that is too few to judge. It gave no value for 1 more. Its mean signed error is -2.0%, and its largest is 0.22 eV. Its differences between related molecules are 17% off, and 5 of the 5 that are clearly not zero have the right sign. The other methods' mean errors are PBE0-D3(BJ) 11.1% on 14, r²SCAN-D4 15.0% on 14, B2GP-PLYP-D3(BJ) 5.4% on 14, CCSD(T) 1.2% on 14.", "On 16 measured thresholds of dissociative ionisation (of halomethanes, three hydrides and three carbonyls), ωB97M-V is off by a mean of 0.25 eV (2.1%), which passes the limit of 3% that was set beforehand, as do its trends. It had no case like this one, so this counts as unchecked.", "Vertical affinities and the other thresholds have no check of their own."], "check_of_the_search": "120 of these molecules, of up to 25 atoms, were drawn at random and calculated again from other starts, with twice the search. Of 63 main-group ones, 59 kept their ionisation energies and adiabatic affinity within 0.05 eV (about 0.5% of an ionisation energy), and in 1 a value changed by over 0.2 eV or only one search found the ion. Of 57 with a transition metal, 54 kept their ionisation energies and adiabatic affinity within 0.05 eV (about 0.5% of an ionisation energy), and in none a value changed by over 0.2 eV or only one search found the ion.", "check_in_a_second_code": "Psi4 1.11 repeated ωB97M-V's single points for 56 small molecules drawn at random, from its own first guess and with no search for the electronic state. Of 99 adiabatic ionisation energies and affinities, 88 agree within 0.02 eV (about 0.2% of an ionisation energy, or 1% of an affinity), and 9 differ by over 0.1 eV. In 8 of those Psi4's total energies are the higher, as they would be if it stopped in a higher state. The median difference is 0.3 meV. ", "ionisation": {"vertical_ionisation_energy": {"eV": {"ωB97M-V": 10.92, "PBE0-D3(BJ)": 10.56, "r²SCAN-D4": 10.22, "B2GP-PLYP-D3(BJ)": 11.04, "CCSD(T)": 10.98}, "agreement": "They agree on its sign, and span 0.82 eV (8% of ωB97M-V's).", "of_which_eV": {"spin–orbit": 0.0}}, "adiabatic_ionisation_energy": {"eV": {"ωB97M-V": 10.34, "PBE0-D3(BJ)": 10.14, "r²SCAN-D4": 9.98, "B2GP-PLYP-D3(BJ)": 10.43, "CCSD(T)": 10.46}, "agreement": "They agree on its sign, and span 0.48 eV (5% of ωB97M-V's).", "of_which_eV": {"zero-point": -0.01, "spin–orbit": 0.0}}, "the_ion's_relaxation_from_the_neutral's_structure_in_ωB97M-V_eV": -0.57, "the_orbital_that_is_emptied_in_ωB97M-V": {"percent_on": {"N 2p": 56, "O 2p": 33, "Cl 3p": 7}, "rms_radius_Å": 1.9, "without_that_electron_it_is_a": "doublet"}}, "attachment": {"vertical_electron_affinity": {"eV": {"ωB97M-V": 1.33, "PBE0-D3(BJ)": 1.48, "r²SCAN-D4": 1.51, "B2GP-PLYP-D3(BJ)": 1.43, "CCSD(T)": 1.43}, "agreement": "They agree on its sign, and span 0.18 eV (14% of ωB97M-V's).", "of_which_eV": {"spin–orbit": 0.0}}, "adiabatic_electron_affinity": {"eV": {"ωB97M-V": 1.49, "PBE0-D3(BJ)": 1.58, "r²SCAN-D4": 1.62, "B2GP-PLYP-D3(BJ)": 1.57, "CCSD(T)": 1.61}, "agreement": "They agree on its sign, and span 0.13 eV (9% of ωB97M-V's).", "of_which_eV": {"zero-point": 0.01, "spin–orbit": 0.0}}, "anion's_vertical_detachment_energy": {"eV": {"ωB97M-V": 1.69, "PBE0-D3(BJ)": 1.81, "r²SCAN-D4": 1.8, "B2GP-PLYP-D3(BJ)": 1.77, "CCSD(T)": 1.81}, "agreement": "They agree on its sign, and span 0.12 eV (7% of ωB97M-V's).", "of_which_eV": {"spin–orbit": 0.0}}, "the_ion's_relaxation_from_the_neutral's_structure_in_ωB97M-V_eV": -0.14, "the_extra_electron's_orbital_in_the_relaxed_anion_in_ωB97M-V": {"percent_on": {"Y 5s": 44, "Y 4d": 34, "beyond the free atoms' filled and partly filled shells": 20}, "rms_radius_Å": 2.1, "without_that_electron_it_is_a": "singlet"}}, "breaking": {"a_threshold_is": "The least energy that an electron has to bring, for two parts at rest in their lowest forms. An ion can appear later than that, since no barrier or rate of breaking is calculated, and attachment happens only at the molecule's resonances, which aren't calculated either. A negative threshold means that the step gives out energy. To break a bond into neutrals or an ion pair, an electron usually has to excite the molecule first, which can take several eV more than the energy given. Only the breaks that are listed were calculated, and another, such as one within a ligand or the loss of H2 or HX, may need less.", "breaks": [{"parts": [{"species": "YCl(NCO)", "name": "chloro(isocyanato)yttrium", "spins": {"YCl(NCO)": "doublet", "YCl(NCO)⁺": "singlet", "YCl(NCO)⁻": "singlet"}, "in_ωB97M-V_eV": {"adiabatic ionisation energy": 6.43, "adiabatic electron affinity": 1.61}}, {"species": "Cl", "name": "chlorine atom", "spins": {"Cl": "doublet", "Cl⁺": "triplet", "Cl⁻": "singlet"}, "in_ωB97M-V_eV": {"adiabatic ionisation energy": 12.99, "adiabatic electron affinity": 3.59}}], "thresholds": [{"bond dissociation energy at 0 K": "YCl2(NCO) → YCl(NCO) + Cl", "eV": {"ωB97M-V": 5.35, "PBE0-D3(BJ)": 5.23, "r²SCAN-D4": 5.31, "B2GP-PLYP-D3(BJ)": 5.24, "CCSD(T)": 5.31}, "agreement": "They agree on its sign, and span 0.12 eV (2% of ωB97M-V's).", "of_which_eV": {"zero-point": -0.03, "spin–orbit": -0.04}}, {"dissociative ionisation": "e⁻ + YCl2(NCO) → YCl(NCO)⁺ + Cl + 2 e⁻", "eV": {"ωB97M-V": 11.78, "PBE0-D3(BJ)": 11.68, "r²SCAN-D4": 11.7, "B2GP-PLYP-D3(BJ)": 11.74, "CCSD(T)": 11.82}, "agreement": "They agree on its sign, and span 0.14 eV (1% of ωB97M-V's).", "of_which_eV": {"zero-point": -0.02, "spin–orbit": -0.04}, "dissociation_energy_of_YCl2(NCO)⁺_into_these_in_ωB97M-V_eV": 1.44}, {"dissociative ionisation": "e⁻ + YCl2(NCO) → YCl(NCO) + Cl⁺ + 2 e⁻", "eV": {"ωB97M-V": 18.34, "PBE0-D3(BJ)": 18.2, "r²SCAN-D4": 18.34, "B2GP-PLYP-D3(BJ)": 18.13, "CCSD(T)": 18.21}, "agreement": "They agree on its sign, and span 0.21 eV (1% of ωB97M-V's).", "of_which_eV": {"zero-point": -0.03, "spin–orbit": -0.01}, "dissociation_energy_of_YCl2(NCO)⁺_into_these_in_ωB97M-V_eV": 8.0}, {"dissociative attachment": "e⁻ + YCl2(NCO) → YCl(NCO)⁻ + Cl", "eV": {"ωB97M-V": 3.75, "PBE0-D3(BJ)": 3.82, "r²SCAN-D4": 4.07, "B2GP-PLYP-D3(BJ)": 3.68, "CCSD(T)": 3.58}, "agreement": "They agree on its sign, and span 0.49 eV (13% of ωB97M-V's).", "of_which_eV": {"zero-point": -0.05, "spin–orbit": -0.04}, "dissociation_energy_of_YCl2(NCO)⁻_into_these_in_ωB97M-V_eV": 5.24}, {"dissociative attachment": "e⁻ + YCl2(NCO) → YCl(NCO) + Cl⁻", "eV": {"ωB97M-V": 1.77, "PBE0-D3(BJ)": 1.71, "r²SCAN-D4": 1.74, "B2GP-PLYP-D3(BJ)": 1.73, "CCSD(T)": 1.78}, "agreement": "They agree on its sign, and span 0.07 eV (4% of ωB97M-V's).", "of_which_eV": {"zero-point": -0.03, "spin–orbit": 0.0}, "dissociation_energy_of_YCl2(NCO)⁻_into_these_in_ωB97M-V_eV": 3.26}, {"ion pair": "e⁻ + YCl2(NCO) → YCl(NCO)⁺ + Cl⁻ + e⁻", "eV": {"ωB97M-V": 8.19, "PBE0-D3(BJ)": 8.16, "r²SCAN-D4": 8.13, "B2GP-PLYP-D3(BJ)": 8.24, "CCSD(T)": 8.3}, "agreement": "They agree on its sign, and span 0.17 eV (2% of ωB97M-V's).", "of_which_eV": {"zero-point": -0.02, "spin–orbit": 0.0}}]}, {"parts": [{"species": "YCl2", "name": "yttrium dichloride", "spins": {"YCl2": "doublet", "YCl2⁺": "singlet", "YCl2⁻": "singlet"}, "in_ωB97M-V_eV": {"adiabatic ionisation energy": 6.56, "adiabatic electron affinity": 1.59}}, {"species": "NCO", "name": "the neutral radical of the isocyanato ligand", "spins": {"NCO": "doublet", "NCO⁺": "triplet", "NCO⁻": "singlet"}, "in_ωB97M-V_eV": {"adiabatic ionisation energy": 11.67, "adiabatic electron affinity": 3.48}}], "thresholds": [{"bond dissociation energy at 0 K": "YCl2(NCO) → YCl2 + NCO", "eV": {"ωB97M-V": 5.33, "PBE0-D3(BJ)": 5.24, "r²SCAN-D4": 5.22, "B2GP-PLYP-D3(BJ)": 5.38, "CCSD(T)": 5.36}, "agreement": "They agree on its sign, and span 0.16 eV (3% of ωB97M-V's).", "of_which_eV": {"zero-point": -0.08, "spin–orbit": 0.0}}, {"dissociative ionisation": "e⁻ + YCl2(NCO) → YCl2⁺ + NCO + 2 e⁻", "eV": {"ωB97M-V": 11.89, "PBE0-D3(BJ)": 11.81, "r²SCAN-D4": 11.74, "B2GP-PLYP-D3(BJ)": 12.01, "CCSD(T)": 12.0}, "agreement": "They agree on its sign, and span 0.27 eV (2% of ωB97M-V's).", "of_which_eV": {"zero-point": -0.07, "spin–orbit": 0.0}, "dissociation_energy_of_YCl2(NCO)⁺_into_these_in_ωB97M-V_eV": 1.55}, {"dissociative ionisation": "e⁻ + YCl2(NCO) → YCl2 + NCO⁺ + 2 e⁻", "eV": {"ωB97M-V": 17.0, "PBE0-D3(BJ)": 16.96, "r²SCAN-D4": 16.95, "B2GP-PLYP-D3(BJ)": 17.09, "CCSD(T)": 17.04}, "agreement": "They agree on its sign, and span 0.14 eV (1% of ωB97M-V's).", "of_which_eV": {"zero-point": -0.11, "spin–orbit": 0.0}, "dissociation_energy_of_YCl2(NCO)⁺_into_these_in_ωB97M-V_eV": 6.66}, {"dissociative attachment": "e⁻ + YCl2(NCO) → YCl2⁻ + NCO", "eV": {"ωB97M-V": 3.74, "PBE0-D3(BJ)": 3.88, "r²SCAN-D4": 4.03, "B2GP-PLYP-D3(BJ)": 3.86, "CCSD(T)": 3.72}, "agreement": "They agree on its sign, and span 0.31 eV (8% of ωB97M-V's).", "of_which_eV": {"zero-point": -0.09, "spin–orbit": 0.0}, "dissociation_energy_of_YCl2(NCO)⁻_into_these_in_ωB97M-V_eV": 5.23}, {"dissociative attachment": "e⁻ + YCl2(NCO) → YCl2 + NCO⁻", "eV": {"ωB97M-V": 1.85, "PBE0-D3(BJ)": 1.83, "r²SCAN-D4": 1.87, "B2GP-PLYP-D3(BJ)": 1.78, "CCSD(T)": 1.78}, "agreement": "They agree on its sign, and span 0.09 eV (5% of ωB97M-V's).", "of_which_eV": {"zero-point": -0.06, "spin–orbit": 0.0}, "dissociation_energy_of_YCl2(NCO)⁻_into_these_in_ωB97M-V_eV": 3.34}, {"ion pair": "e⁻ + YCl2(NCO) → YCl2⁺ + NCO⁻ + e⁻", "eV": {"ωB97M-V": 8.41, "PBE0-D3(BJ)": 8.4, "r²SCAN-D4": 8.39, "B2GP-PLYP-D3(BJ)": 8.41, "CCSD(T)": 8.42}, "agreement": "They agree on its sign, and span 0.03 eV (0% of ωB97M-V's).", "of_which_eV": {"zero-point": -0.05, "spin–orbit": 0.0}}]}], "notes": ["In ωB97M-V the lowest dissociative ionisation here is e⁻ + YCl2(NCO) → YCl(NCO)⁺ + Cl + 2 e⁻, at 11.78 eV. It's the lowest in the other methods too.", "In ωB97M-V the lowest dissociative attachment here is e⁻ + YCl2(NCO) → YCl(NCO) + Cl⁻, at 1.77 eV. It's the lowest in the other methods too."]}, "structures": [{"species": "YCl2(NCO)", "spin": "singlet", "in_ωB97X-D3(BJ)": {"parts": [{"part": "Y", "count": 1, "Hirshfeld_charge_e": 0.97}, {"part": "Cl", "count": 2, "distances_Å": {"Y–Cl": 2.44}, "Hirshfeld_charge_e": -0.3}, {"part": "NCO", "count": 1, "distances_Å": {"Y–N": 2.133}, "Hirshfeld_charge_e": -0.38}], "angles_degrees": {"Cl–Y–Cl": [121], "Cl–Y–N": [119]}, "zero_point_energy_eV": 0.409, "harmonic_wavenumbers_cm⁻¹": "22 37 79 93 128 336 395 397 669 677 1447 2320", "atoms_Å": "Y 0.000 0.000 0.000; Cl 0.754 -2.320 -0.061; Cl 1.471 1.829 -0.664; O -4.217 0.930 1.283; C -3.123 0.688 0.955; N -1.994 0.439 0.616"}}, {"species": "YCl2(NCO)⁺", "spin": "doublet", "⟨S²⟩_in_ωB97M-V": 0.76, "starts_relaxed": {"by the learned potential": 22, "by DFT": 8}, "in_ωB97X-D3(BJ)": {"parts": [{"part": "Y", "count": 1, "Hirshfeld_charge_e": 1.15, "Hirshfeld_spin": 0.0}, {"part": "Cl", "count": 1, "distances_Å": {"Y–Cl": 2.357}, "Hirshfeld_charge_e": -0.18, "Hirshfeld_spin": 0.0}, {"part": "Cl", "count": 1, "distances_Å": {"Y–Cl": 2.443}, "Hirshfeld_charge_e": -0.06, "Hirshfeld_spin": 0.31}, {"part": "NCO", "count": 1, "distances_Å": {"Y–N": 2.224}, "Hirshfeld_charge_e": 0.1, "Hirshfeld_spin": 0.69}], "angles_degrees": {"Cl–Y–Cl": [117], "Cl–Y–N": [68, 114]}, "zero_point_energy_eV": 0.395, "harmonic_wavenumbers_cm⁻¹": "45 69 84 107 162 271 381 431 611 629 1378 2208", "atoms_Å": "Y 0.000 0.000 0.000; Cl 1.504 -0.953 1.545; Cl 0.274 2.382 -0.465; O -2.719 3.003 2.042; C -2.176 2.142 1.510; N -1.615 1.206 0.940"}}, {"species": "YCl2(NCO)⁻", "spin": "doublet", "⟨S²⟩_in_ωB97M-V": 0.75, "starts_relaxed": {"by the learned potential": 22, "by DFT": 7}, "in_ωB97X-D3(BJ)": {"parts": [{"part": "Y", "count": 1, "Hirshfeld_charge_e": 0.3, "Hirshfeld_spin": 0.93}, {"part": "Cl", "count": 2, "distances_Å": {"Y–Cl": 2.508}, "Hirshfeld_charge_e": -0.39, "Hirshfeld_spin": 0.02}, {"part": "NCO", "count": 1, "distances_Å": {"Y–N": 2.214}, "Hirshfeld_charge_e": -0.51, "Hirshfeld_spin": 0.03}], "angles_degrees": {"Cl–Y–Cl": [115], "Cl–Y–N": [113, 114]}, "zero_point_energy_eV": 0.395, "harmonic_wavenumbers_cm⁻¹": "37 45 74 91 114 296 327 330 670 671 1412 2300", "atoms_Å": "Y 0.000 0.000 0.000; Cl 1.352 -1.940 0.836; Cl 1.215 2.191 -0.058; O -4.151 0.427 1.917; C -3.077 0.292 1.430; N -1.998 0.156 0.942"}}], "run_times": ["ωB97X-D3(BJ) relaxations of a neutral species, with its vibrations, and its single points in four functionals and with spin–orbit coupling, and its ions at that structure, its Hartree–Fock orbitals and its dipole in small fields, in PySCF (6 atoms): 410 s on 8 vCPUs (AMD EPYC).", "CCSD(T) in a quadruple-zeta basis, in PySCF, 12 runs (5 to 6 atoms): 84 to 1,986 s each on 16 vCPUs (AMD EPYC, Intel Xeon).", "search over the ions' shapes, conformers and spins, with the learned potential OrbMol-v2, 4 runs (3 to 6 atoms): 12 to 31 s each on 4 vCPUs (AMD EPYC).", "ωB97X-D3(BJ) relaxations of a cation, with its vibrations, and its single points in four functionals and with spin–orbit coupling, in PySCF (6 atoms): 1,020 s on 8 vCPUs (Intel Xeon).", "ωB97X-D3(BJ) relaxations of an anion, with its vibrations, and its single points in four functionals and with spin–orbit coupling, in PySCF (6 atoms): 703 s on 8 vCPUs (AMD EPYC).", "search over shapes, conformers and spins, with the learned potential OrbMol-v2 (5 atoms): 19 s on 4 vCPUs (AMD EPYC).", "ωB97X-D3(BJ) relaxations of a neutral species, with its vibrations, and its single points in four functionals and with spin–orbit coupling, and its ions at that structure, its Hartree–Fock orbitals and its dipole in small fields, in PySCF, 4 runs (1 to 5 atoms): 20 to 821 s each on 4 vCPUs (AMD EPYC).", "ωB97X-D3(BJ) relaxations of a cation, with its vibrations, and its single points in four functionals and with spin–orbit coupling, in PySCF, 4 runs (1 to 5 atoms): 14 to 291 s each on 4 vCPUs (AMD EPYC).", "ωB97X-D3(BJ) relaxations of an anion, with its vibrations, and its single points in four functionals and with spin–orbit coupling, in PySCF, 4 runs (1 to 5 atoms): 13 to 969 s each on 4 vCPUs (AMD EPYC).", "CCSD(T) in a quadruple-zeta basis, in PySCF, 6 runs (1 to 3 atoms): 6 to 46 s each on 4 vCPUs (AMD EPYC).", "CCSD(T) in a quadruple-zeta basis, in PySCF, 3 runs (3 atoms): 49 to 294 s each on 8 vCPUs (AMD EPYC)."]}